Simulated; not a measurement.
{"formula": "YAgMnCl6", "space_group": "P-31c", "property": "refractive index and optical absorption", "method": {"name": "r²SCAN+U+rVV10 by independent particles, moved to HSE06's gap, without excitons, local fields, phonons or spin–orbit coupling", "program": "dft", "known_error": "We have no test on magnets, and in our tests on 54 other crystals with direct gaps over 1.2 eV, it missed the refractive index measured below the gap by 3% on average."}, "notes": ["In a magnet one shift for all transitions is crude, and those within an ion's own shell, which colour many such crystals, are missing.", "The onsets share the error of HSE06's gap. We have no test on such salts of divalent manganese, and in our tests on ten ionic halides without moments, to which it gave 4 to 6 eV, HSE06 was 1.1 to 2.6 eV narrower than the measured band gap.", "Coordinates of k are in the reciprocal axes of the conventional cell.", "The remaining notes are on the crystal's structure and ground state.", "In our tests on five chlorides and bromides, the gap in r²SCAN with a U was up to 1.5 eV too narrow.", "r²SCAN+U+rVV10 can choose the wrong magnetic order, or give one to a crystal that really has none."], "structure": {"cell": {"a": 6.573, "c": 11.861}, "sites": [["Ag", "2b", 0, 0, 0], ["Y", "2c", "1/3", "2/3", 0.25], ["Mn", "2d", "2/3", "1/3", 0.25], ["Cl", "12i", 0.0116, 0.3543, 0.6276]], "relaxed_in": "r²SCAN+U+rVV10 (U = 1.7 eV on Mn)", "starting_structure": "a calculated one from the Alexandria database"}, "values": {"refractive_index_at_long_wavelengths": 1.85, "electronic_permittivity": 3.41, "refractive_index_at_589_nm": 1.88, "refractive_index_at_589_nm_by_polarisation": {"across c": 1.89, "along c": 1.87}, "birefringence_at_long_wavelengths": 0.02, "birefringence_at_589_nm": 0.02, "abbe_number": 34, "onset_of_direct_absorption_at_1_per_μm_eV": 4.8, "onset_above_band_gap_eV": 0.24, "onset_of_direct_absorption_at_10_per_μm_eV": 5.26, "direct_absorption_at_589_nm_per_μm": 0, "efficiency_of_an_ideal_solar_cell_0.5_μm_thick_by_direct_absorption_percent": 0.0}, "ground_state": {"method": "r²SCAN+U+rVV10", "program": "dft", "energy_above_hull_meV_per_atom": 15, "magnetic_order": "antiferromagnetic"}, "notes_on_the_results": {"notes": ["Every transition is moved up by 0.98 eV, which makes the least direct gap 4.58 eV, as in HSE06. The band gap in HSE06 is 4.56 eV, and without phonons nothing is absorbed between the two.", "The transition across r²SCAN+U+rVV10's least direct gap, at a point near k = (0.33, 0.33, 0.38), is forbidden or nearly so: its Kane energy 2|p|²/m is under 0.01 eV. The first transition at that point whose mean Kane energy is 1 eV or more lies 2.55 eV higher.", "Some polarisation reaches 1 per μm at 4.75 eV, and at 4.94 eV all of them do, a spread of 0.19 eV. By axis, it is first reached at 4.94 eV across c and 4.75 eV along c.", "Up to 12 eV, the mean ε₂, smoothed by 0.1 eV, has peaks of 1.5 at 5.5 eV, 3.6 at 7.6 eV and 4.5 at 9.6 eV."]}, "run_times": {"this_property": ["HSE06 single point with band energies (18 atoms, 18 k-points, bands at 4 k-points, spin-polarised): 2.0 min on 16 vCPUs (Intel Xeon).", "r²SCAN+U+rVV10 single point with independent-particle optics (18 atoms, 144 k-points, 188 bands, k·p interpolation between the k-points, spin-polarised): 1.9 min on 16 vCPUs (Intel Xeon).", "r²SCAN+U+rVV10 single point with independent-particle optics (18 atoms, 144 k-points, 1 k-point for the optics, 61 empty bands, spin-polarised): 76 s on 16 vCPUs (Intel Xeon).", "Together these used 82 vCPU-minutes."]}}